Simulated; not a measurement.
{"formula": "Ta3Cr3C", "space_group": "Fd-3m", "property": "phonon-limited electrical resistivity", "method": {"name": "An attempt at harmonic phonons and their coupling to the electrons by linear response in r²SCAN, without spin–orbit coupling, and then at the Boltzmann equation, whose result our own script scales to the converged plasma energy", "program": "dft"}, "notes": ["The DFT code relaxed the crystal again in r²SCAN, where its volume is the same. Linear response gave its harmonic phonons and their coupling to the electrons, on a mesh that stands for a supercell 11 Å wide. The electrons' smearing of 0.4 eV, with which the phonons were calculated, can hide a weak charge-density wave. For the sums over the Fermi surface, the phonons and their coupling were interpolated onto a much denser mesh.", "Spin–orbit coupling is left out, which may matter with Ta.", "The remaining notes are on the crystal's structure and ground state.", "r²SCAN puts the magnetic metals Cr, Fe and Co too low in energy beside many of their compounds, so one that has been made can seem unstable, most of all where that element is among its competing phases."], "caution": "Some of these results are doubtful; see the notes after them.", "structure": {"origin_choice": 2, "cell": {"a": 11.453}, "sites": [["Ta", "48f", 0.4326, 0.125, 0.125], ["Cr", "16c", 0, 0, 0], ["Cr", "32e", 0.2038, 0.2038, 0.2038], ["C", "16d", 0.5, 0.5, 0.5]], "relaxed_in": "r²SCAN", "starting_structure": "a guess, made by putting other elements into a known structure and scaling its cell"}, "values": {"resistivity_300K_microohm_cm": null}, "ground_state": {"method": "r²SCAN", "program": "dft", "energy_above_hull_meV_per_atom": 92, "magnetic_order": "none"}, "notes_on_the_results": {"notes": ["No value is given. It is a semimetal or a poor metal, with a plasma energy of 1.0 eV in r²SCAN, whose few carriers depend too much on the functional and the mesh.", "The run's numbers follow all the same. They may be far off.", "By the Boltzmann equation, phonons give a perfect crystal 76.3 μΩ cm at 300 K.", "Carriers, in r²SCAN: a plasma energy of 1.03 eV, 0.09 states per eV per atom at the Fermi level, and a root mean square speed of 0.25 × 10⁶ m/s. The density of states is averaged over much less than 0.1 eV, and a mean over that range differs from it.", "Scattering: λ = 0.07, and λ_tr = 0.07 with each collision counted by how much it turns the current. Half of λ_tr comes from phonons under 17.5 meV. The lifetime, by Drude's formula, is 60.9 fs.", "In μΩ cm, the resistivity is 1207 λ_tr over the square of the plasma energy in eV, times 0.92 for how fully 300 K excites the phonons, and times 1.00 for the rest: the current favours the states that scatter least, and the bands change within kT of the Fermi level. With only the temperature and the phonons' excitation changed, as in Ziman's formula, it rises by 0.382% per K at 300 K, and falls to 10.3 μΩ cm at 77 K, where that formula errs high. Half of the resistivity at 77 K comes from phonons under 14.9 meV.", "The mean free path, weighted by the current, is 17.2 nm. A square wire 8 nm wide along an edge of the cubic cell would have 189 μΩ cm, if its walls scatter every electron diffusely. Wires in other directions may differ: in our two tests on cubic metals, they gave up to 7% more in NiAl, and about twice as much in ReO₃.", "By Drude's formula, the resistivity is scaled from the plasma energy on the Fermi surface's mesh to the converged one. The mean free path isn't scaled, and its change with the mesh isn't given. With an eighth of the points on the mesh for the Fermi surface, the resistivity comes out 4% lower, and the wire's differs by 1%. The full mesh's density of states is within 3% of the converged one. The phonons' own mesh wasn't refined. At q = (0.5, 0.5, 0.5) in the reciprocal axes of the cell that is given, where a distortion would double the primitive cell, the phonons are merely interpolated, so an instability there could be missed."], "on_the_method": {"known_error": "In our tests it gave 0.35 to 1.6 times the measured resistivities of 37 compounds, and typically 0.85 times. Those runs had passed the checks that this one failed."}}, "run_times": {"this_property": ["r²SCAN single point, 2 runs (28 atoms): 16 s (3×3×3 k-mesh) and 25 s (6×6×6 k-mesh) on 4 vCPUs (Intel Xeon).", "r²SCAN relaxation (28 atoms, 5×5×5 k-mesh, 3 steps): 13 s on 16 vCPUs (Intel Xeon).", "r²SCAN DFPT electron–phonon coupling with its ground state, Boltzmann resistivity and Eliashberg equations (28 atoms, 108 k-points, 4-point q-mesh, 2,048-point fine k- and q-mesh): 1.7 h on 60 vCPUs (Intel Xeon).", "Together these used 105 vCPU-hours."]}}